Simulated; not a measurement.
{"formula": "Ti4CuGaC2", "space_group": "P-6m2", "property": "orbital make-up of the electronic states", "method": {"name": "r²SCAN, with Löwdin's projections of the states", "program": "our DFT code", "known_error": "In our tests on 61 crystals, our DFT code and VASP agreed within 0.05 eV on a centre and 1 point on a share nine times in ten, but another choice of orbitals often changes a share by 10 to 60% of itself, and typically moves a centre by 0.1 eV, or by 0.3 for an early metal's d and 0.7 for a metal's p."}, "notes": ["Our DFT code projects the states on free atoms' orbitals, made orthogonal by Löwdin's method, and our own script averages over energy, so counts and shares are approximate.", "A shell's centre is the mean energy of the middle 80% of its filled states, over all its element's atoms, and its marks are the means around their 10% and 90% points. Its count includes its share of the bonds, so a formally empty shell has one too.", "Energies are from the Fermi level, and states are counted down to −12 eV, or −17 for Ti 3d, Ga 4s, Ga 4p and C 2p. A shell may have gaps between its marks, so its centre is a mean and needn't be a level. Weight in a distant band can pull a mark far out, and the centre too.", "Densities of states are of both spins, and are converged to about 5%, except beside narrow peaks and in dips. Those at the Fermi level are averaged over about 0.1 eV, so beside a steep edge they take in its tail.", "The rest of the states lies in shells that aren't named, such as most elements' outer s, or in no orbital, as between the atoms. Most metals' empty p shells aren't projected on, so their neighbours' counts and shares take in part of that weight."], "caution": "The crystal's structure or ground state is in some doubt; see the notes after the results.", "values": {"filled_shells": {"Ti 3d": {"electrons_per_atom": 2.8, "centre_eV": -2.31, "lower_mark_eV": -6.3, "upper_mark_eV": -0.4}, "Cu 3d": {"electrons_per_atom": 9.7, "centre_eV": -3.08, "lower_mark_eV": -3.7, "upper_mark_eV": -2.4}, "Ga 4s": {"electrons_per_atom": 1.2, "centre_eV": -5.88, "lower_mark_eV": -8.7, "upper_mark_eV": -2.5}, "Ga 4p": {"electrons_per_atom": 2.3, "centre_eV": -2.54, "lower_mark_eV": null, "upper_mark_eV": -0.8}, "C 2p": {"electrons_per_atom": 3.4, "centre_eV": -3.48, "lower_mark_eV": -4.9, "upper_mark_eV": -2.3}}, "states_at_the_fermi_level_per_eV_per_atom": 0.52, "mean_states_per_eV_per_atom_in_ranges_from_the_fermi_level": {"−1.5 to 0 eV": 0.6, "−0.3 to 0 eV": 0.57, "0 to 0.3 eV": 0.59, "0 to 1.5 eV": 0.54}, "shares_at_the_fermi_level_percent": {"Ti 3d": 73, "Ga 4p": 4, "Cu 3d": 4, "C 2p": 3, "Ga 4s": 1, "the rest": 16}, "states_at_the_fermi_level_per_eV_per_atom_of_its_element": {"Ti 3d": 0.75, "Cu 3d": 0.15, "Ga 4s": 0.025, "Ga 4p": 0.17, "C 2p": 0.065}}, "structure": {"cell": {"a": 3.041, "c": 13.25}, "sites": [["Ti", "2g", 0, 0, 0.3339], ["Ti", "2h", "1/3", "2/3", 0.1579], ["Cu", "1a", 0, 0, 0], ["Ga", "1d", "1/3", "2/3", 0.5], ["C", "2i", "2/3", "1/3", 0.2473]], "relaxed_in": "r²SCAN", "starting_structure": "a calculated one from the Open Quantum Materials Database"}, "ground_state": {"method": "r²SCAN", "program": "our DFT code", "energy_above_hull_meV_per_atom": 87, "magnetic_order": "ferromagnetic", "kind_of_order_is_decided_in_this_method": false}, "notes_on_the_results": {"notes": ["Part of Ga 4p lies far down, among the s bands, which pull its lower mark down to −7.1 eV, so that isn't given as a value.", "Within 1.5 eV of the Fermi level the density of states, per eV and atom and averaged over about 0.1 eV, is highest (0.72) at −1.35 eV. It stays above half of that from −1.63 to +0.68 eV, which reaches beyond those 1.5 eV. Within 1.5 eV of the Fermi level it is lowest (0.35) at +0.70 eV.", "The remaining notes are on the crystal's structure and ground state.", "The magnetic order is undecided, since a rougher run with opposed spins, which are slight within the atomic spheres, ended near or below parallel spins and wasn't followed up. DFT often gives a metal weak moments that the real one lacks, so this one's may not be real."]}, "run_times": {"this_property": ["Our DFT code, r²SCAN single point with density of states (8 atoms, 507 k-points, 3,125-point k-mesh for the density of states, spin-polarised): 33 s on 16 vCPUs (AMD EPYC)."]}}